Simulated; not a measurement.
{"formula": "Mg3ReH7", "space_group": "P6_3/mmc", "property": "phonon spectrum", "method": {"name": "harmonic phonons by finite displacements in r²SCAN", "program": "Our DFT code for the forces and phonopy 4.13 for the interpolation, with our own scripts for the force constants and sums", "known_error": "In our tests of r²SCAN, 11 of 136 crystals with a measured structure had an imaginary mode, and in 7 crystals whose lowest mode was at 20i to 73i cm⁻¹, VASP's lay within 9 cm⁻¹ of it."}, "notes": ["The force constants are from frozen waves at 4 distinct wavevectors, on a superlattice that is at least 9 Å across.", "The LO–TO splitting is from Born charges and ε∞ found by perturbation theory in our DFT code with r²SCAN.", "The zone's boundary is listed only where a wave doubles the cell.", "The dispersion's lines are in the reciprocal axes of the conventional cell, and run from Γ up to the wave that doubles the primitive cell. A point with * is interpolated, which is least sure for the lowest branches, and can make a real mode imaginary. At ζ = 0 the longitudinal modes have their shift for that direction. On a superlattice under 10 Å across, a low mode with * can be off by half or more, as one was in our test of HfVGe.", "A negative frequency is an imaginary one.", "The values leave out spin–orbit coupling.", "The remaining notes are on the crystal's structure and ground state.", "The gap in r²SCAN is typically 20 to 30% too narrow, by our tests."], "caution": "Some of these results are doubtful; see the notes after them.", "values": {"has_imaginary_modes": true, "most_imaginary_frequency_cm-1": -119, "most_imaginary_at": "Γ", "highest_frequency_cm-1": 1945, "optical_frequencies_at_gamma_cm-1": [-119, -112, 70, 70, 70, 70, 73, 73, 154, 194, 194, 194, 194, 218, 228, 239, 239, 244, 244, 276, 302, 392, 393, 414, 414, 441, 441, 550, 551, 555, 555, 584, 584, 636, 636, 645, 645, 751, 751, 756, 756, 833, 833, 837, 837, 864, 876, 888, 889, 1406, 1493, 1715, 1715, 1727, 1727, 1782, 1806, 1891, 1891, 1897, 1897, 1944, 1945], "frequencies_at_zone_boundary_cm-1": {"A": [-115, -115, 48, 48, 48, 48, 71, 71, 71, 71, 101, 101, 193, 193, 193, 193, 233, 233, 242, 242, 242, 242, 291, 291, 419, 419, 426, 426, 426, 426, 550, 550, 571, 571, 571, 571, 641, 641, 641, 641, 753, 753, 753, 753, 835, 835, 835, 835, 869, 869, 891, 891, 1492, 1492, 1721, 1721, 1721, 1721, 1805, 1805, 1894, 1894, 1894, 1894, 1945, 1945], "M": [-88, -63, 85, 90, 98, 102, 115, 133, 151, 160, 171, 180, 185, 194, 217, 235, 237, 239, 242, 246, 262, 284, 286, 316, 389, 404, 467, 468, 524, 526, 535, 557, 558, 576, 580, 583, 614, 630, 638, 646, 736, 749, 761, 769, 829, 833, 839, 845, 851, 853, 864, 865, 1413, 1417, 1708, 1714, 1723, 1726, 1785, 1796, 1895, 1900, 1912, 1915, 1937, 1941], "L": [-77, -77, 82, 82, 107, 107, 120, 120, 156, 156, 176, 176, 188, 188, 228, 228, 235, 235, 247, 247, 269, 269, 309, 309, 389, 389, 466, 466, 530, 530, 540, 540, 575, 575, 601, 601, 603, 603, 639, 639, 742, 742, 765, 765, 831, 831, 841, 841, 850, 850, 866, 866, 1415, 1415, 1716, 1716, 1720, 1720, 1790, 1790, 1898, 1898, 1913, 1913, 1939, 1939]}, "dispersion_cm-1": {"(ζ, 0, 0)": {"ζ = 0": [-119, -112, 0, 0, 0, 70, 70, 70, 73, 73, 122, 154, 194, 194, 194, 218, 228, 239, 239, 244, 244, 276, 282, 302, 392, 393, 414, 414, 441, 441, 550, 551, 555, 584, 584, 622, 636, 636, 645, 660, 751, 751, 756, 756, 833, 833, 837, 844, 864, 876, 888, 889, 1406, 1493, 1715, 1715, 1727, 1752, 1782, 1806, 1891, 1891, 1897, 1897, 1944, 1945], "ζ = 1/4*": [-54, 33, 61, 70, 72, 92, 99, 118, 121, 144, 145, 145, 180, 184, 191, 209, 225, 228, 242, 247, 266, 272, 283, 311, 390, 399, 436, 445, 465, 483, 543, 556, 568, 576, 581, 615, 632, 634, 635, 657, 744, 752, 755, 762, 831, 835, 835, 841, 863, 866, 877, 877, 1409, 1449, 1715, 1727, 1733, 1749, 1756, 1776, 1893, 1898, 1916, 1926, 1934, 1935], "ζ = 1/2": [-88, -63, 85, 90, 98, 102, 115, 133, 151, 160, 171, 180, 185, 194, 217, 235, 237, 239, 242, 246, 262, 284, 286, 316, 389, 404, 467, 468, 524, 526, 535, 557, 558, 576, 580, 583, 614, 630, 638, 646, 736, 749, 761, 769, 829, 833, 839, 845, 851, 853, 864, 865, 1413, 1417, 1708, 1714, 1723, 1726, 1785, 1796, 1895, 1900, 1912, 1915, 1937, 1941]}, "(ζ, ζ, 0)": {"ζ = 0": [-119, -112, 0, 0, 0, 70, 70, 70, 73, 73, 122, 154, 194, 194, 194, 218, 228, 239, 239, 244, 244, 276, 282, 302, 392, 393, 414, 414, 441, 441, 550, 551, 555, 584, 584, 622, 636, 636, 645, 660, 751, 751, 756, 756, 833, 833, 837, 844, 864, 876, 888, 889, 1406, 1493, 1715, 1715, 1727, 1752, 1782, 1806, 1891, 1891, 1897, 1897, 1944, 1945], "ζ = 1/3*": [-49, -49, 89, 89, 99, 124, 141, 141, 142, 142, 168, 169, 182, 182, 222, 222, 262, 262, 266, 270, 276, 284, 304, 304, 389, 403, 482, 482, 495, 495, 553, 553, 562, 575, 575, 609, 614, 614, 639, 639, 748, 748, 758, 758, 836, 836, 842, 842, 847, 851, 856, 858, 1413, 1413, 1707, 1724, 1745, 1745, 1758, 1758, 1912, 1913, 1921, 1921, 1924, 1924], "ζ = 1/2": [-88, -63, 85, 90, 98, 102, 115, 133, 151, 160, 171, 180, 185, 194, 217, 235, 237, 239, 242, 246, 262, 284, 286, 316, 389, 404, 467, 468, 524, 526, 535, 557, 558, 576, 580, 583, 614, 630, 638, 646, 736, 749, 761, 769, 829, 833, 839, 845, 851, 853, 864, 865, 1413, 1417, 1708, 1714, 1723, 1726, 1785, 1796, 1895, 1900, 1912, 1915, 1937, 1941]}, "(0, 0, ζ)": {"ζ = 0": [-119, -112, 0, 0, 0, 70, 70, 70, 70, 73, 73, 154, 194, 194, 194, 194, 218, 239, 239, 244, 244, 251, 276, 302, 393, 414, 414, 440, 441, 441, 550, 551, 555, 555, 584, 584, 636, 636, 645, 645, 751, 751, 756, 756, 833, 833, 837, 837, 864, 876, 889, 893, 1490, 1493, 1715, 1715, 1727, 1727, 1805, 1806, 1891, 1891, 1897, 1897, 1944, 1945], "ζ = 1/4*": [-118, -113, 25, 25, 53, 64, 64, 70, 70, 73, 73, 139, 193, 193, 193, 193, 222, 240, 240, 243, 243, 244, 282, 299, 401, 418, 418, 434, 436, 436, 550, 551, 560, 560, 580, 580, 637, 637, 644, 644, 752, 752, 755, 755, 834, 834, 836, 836, 866, 874, 890, 892, 1491, 1493, 1717, 1717, 1725, 1725, 1805, 1806, 1892, 1892, 1896, 1896, 1945, 1945], "ζ = 1/2": [-115, -115, 48, 48, 48, 48, 71, 71, 71, 71, 101, 101, 193, 193, 193, 193, 233, 233, 242, 242, 242, 242, 291, 291, 419, 419, 426, 426, 426, 426, 550, 550, 571, 571, 571, 571, 641, 641, 641, 641, 753, 753, 753, 753, 835, 835, 835, 835, 869, 869, 891, 891, 1492, 1492, 1721, 1721, 1721, 1721, 1805, 1805, 1894, 1894, 1894, 1894, 1945, 1945]}}, "density_of_states": {"bin_width_cm-1": 100, "percent_of_modes": [6, 13, 13, 4, 5, 10, 7, 6, 12, 0, 0, 0, 0, 0, 3, 0, 0, 9, 2, 7], "percent_imaginary": 2.7}, "mean_frequency_cm-1": null, "zero_point_energy_meV_per_atom": null, "vibrational_entropy_J_per_K_mol_atoms": null, "isochoric_heat_capacity_J_per_K_mol_atoms": null}, "structure": {"cell": {"a": 4.822, "c": 10.553}, "sites": [["Mg", "2b", 0, 0, 0.25], ["Mg", "4f", "1/3", "2/3", 0.0686], ["Re", "2a", 0, 0, 0], ["H", "2c", "1/3", "2/3", 0.25], ["H", "12k", 0.1685, 0.337, 0.5981]], "relaxed_in": "r²SCAN", "starting_structure": "a calculated one from the Materials Project"}, "ground_state": {"method": "r²SCAN", "program": "our DFT code", "energy_above_hull_meV_per_atom": 0, "magnetic_order": "none"}, "notes_on_the_results": {"notes": ["There are imaginary modes at 4 of the 4 wavevectors that were calculated. The lowest calculated mode is 119i cm⁻¹ at Γ. It has 100% of its kinetic energy on H, and moves the atoms mostly perpendicular to c. H moves furthest. So the crystal would distort at 0 K, unless zero-point motion prevents it. Heat can make such a structure stable, which harmonic phonons can't show.", "The optical frequencies at Γ are without the shift of the longitudinal modes, which takes none above the highest.", "The sums over the modes don't count as values, since they need every mode to be real. With every imaginary mode, which is 2.7% of all, taken as a real one of the same size, the sums over the zone give a mean frequency of 719 cm⁻¹, a zero-point energy of 133.7 meV per atom, and at 298 K an entropy of 14.5 and a heat capacity of 13.5 J/(K·mol of atoms). The lowest gap in the spectrum runs from 316 to 388 cm⁻¹."]}, "run_times": {"this_property": ["Our DFT code, r²SCAN single point (22 atoms, 144 k-points): 9 s on 4 vCPUs (AMD EPYC).", "Our DFT code, r²SCAN single point, 38 runs: from 8 s (22 atoms, 144 k-points) to 23 s (44 atoms, 72 k-points) on 16 vCPUs (AMD EPYC), summing to 10 min.", "Our DFT code, r²SCAN DFPT permittivity and Born charges with their ground state (22 atoms, 75 k-points, further k-points of its own for the field's response): 13 s on 16 vCPUs (AMD EPYC).", "phonopy, phonon spectrum and thermal properties from given force constants (22 atoms): 5 s on 4 vCPUs (AMD EPYC).", "phonopy, phonon density of states from given force constants (22 atoms): 3 s on 4 vCPUs (AMD EPYC).", "phonopy, phonon dispersion from given force constants (22 atoms): 2 s on 4 vCPUs (AMD EPYC).", "Together these used 2.8 vCPU-hours."]}}